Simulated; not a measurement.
{"formula": "CaCu2In4", "space_group": "Pnma", "property": "electric field gradients and quadrupole couplings", "method": {"name": "r²SCAN", "program": "dft", "known_error": "In our tests on 74 crystals, 83 quadrupole couplings of various elements lay typically 10% from the measured ones, and within 25% four times in five, though small ones can be far off."}, "notes": ["Spin–orbit coupling is left out, which can move the gradients at and beside In. In our tests it moved some heavy elements' by next to nothing, and Bi's in Bi₂Se₃ by over half."], "caution": "Some of these results are doubtful; see the notes after them.", "values": {"sites": null}, "structure": {"cell": {"a": 17.86, "b": 4.436, "c": 7.425}, "sites": [["Ca", "4c", 0.1445, 0.25, 0.049], ["Cu", "4c", 0.2179, 0.25, 0.5522], ["Cu", "4c", 0.4595, 0.25, 0.7506], ["In", "4c", 0.0649, 0.25, 0.4858], ["In", "4c", 0.309, 0.25, 0.2529], ["In", "4c", 0.3142, 0.25, 0.8506], ["In", "4c", 0.4677, 0.25, 0.3699]], "relaxed_in": "r²SCAN", "starting_structure": "a calculated one from the Alexandria database"}, "ground_state": {"method": "r²SCAN", "program": "dft", "energy_above_hull_meV_per_atom": 31, "magnetic_order": "none"}, "notes_on_the_results": {"notes": ["The gradients are for atoms at rest. Vzz is the tensor's principal value of largest size, in 10²¹ V/m², and η its asymmetry. C_Q is the size of eQVzz/h, for ⁶³Cu, which has spin 3/2 and Q = −220 mb (Stone, IAEA, INDC(NDS)-0833, 2021). A site's number counts its element's sites in the structure's order. None is given as a value, since a gradient at Cu didn't settle.", "At Cu1, Vzz = −1.08 along b and η = 0.94, so ⁶³Cu has C_Q = 5.77 MHz and its NQR line at 3.28 MHz. A coarser mesh of k-points changes it by 13%.", "The gradient at Cu2 didn't settle, since its Vzz of about −0.68 changes by 0.18 on a coarser mesh of k-points.", "By Löwdin's projections, Cu1's d orbitals hold 9.74 electrons, and dxy + dx²−y² − (dxz + dyz)/2 − dz² is +0.02, with z along the axis of Vzz. These counts move charge from anions to cations, so they compare only between sites with like neighbours, and to about 0.03 electron. A positive imbalance makes Vzz more positive, but uneven p orbitals, which aren't counted, often outweigh it.", "Vzz at other sites: Ca +1.58, In1 −7.35, In2 −6.65, In3 −8.05, In4 +6.93 (with η = 0.89, so of unsure sign).", "At another element's site that isn't called unsure, a coarser mesh of k-points may change the gradient by up to a quarter, or by 0.04 × 10²¹ V/m² where it is small."]}, "run_times": {"this_property": ["r²SCAN single point with electric field gradients, 2 runs (28 atoms): 45 s (100 k-points) and 66 s (160 k-points) on 16 vCPUs (Intel Xeon).", "r²SCAN single point (28 atoms, 160 k-points): 82 s on 16 vCPUs (Intel Xeon).", "Together these used 51 vCPU-minutes."]}}